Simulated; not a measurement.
{"formula": "C10H10Br2Cl4CuN2", "space_group": "P-1", "property": "relaxed structure and formation energy", "method": {"name": "r²SCAN+rVV10", "program": "dft", "known_error": "On molecular and organic crystals with hydrogen in our tests, none with a Hubbard U, it put 14 formation energies 0.1 eV per atom below their measured enthalpies, and made volumes 5% too small, on average. Its competing phases and elements may have used any of our builds. Put on one zero, their energies agreed within 0.13 meV per atom in nine of ten, but about one magnetic run in fifty ended in another state."}, "notes": ["The hull is built from a list of measured and predicted phases of these elements, in the same method. Most of those were relaxed by a learned potential and then loosely by DFT, which in a few left the potential's cell as it was.", "In our tests the cohesive energies of 22 transition metals missed by 0.4 eV per atom on average, and a compound carries its elements' errors in proportion.", "The formation energy leaves out zero-point energy, which matters with so much hydrogen, and in our tests those of compounds rich in N–H bonds lay 0.06 to 0.19 eV per atom below their measured enthalpies.", "The cohesive energy is relative to free atoms, and not to free molecules.", "An organic compound can lie far above the hull and still keep, since its bonds change only over high barriers.", "The groups are judged by their atoms' distances, and leave out bonds to metals.", "A label such as N1 counts that element's sites, in the structure's order.", "Our list of phases has no other structure of this formula, so none was compared.", "r²SCAN binds monovalent Cu in halides too weakly against divalent Cu and the metal, by 0.3 to 0.5 eV for each Cu atom in our tests against measurement. So it makes the real CuCl, CuBr and CuI unstable, and halides with less Cu too stable.", "Without a U, the gap in r²SCAN+rVV10 of a compound with moments on an open d shell can be several times too narrow.", "r²SCAN+rVV10 can choose the wrong magnetic order, or give one to a crystal that really has none."], "caution": "Some of these results are doubtful; see the notes after them.", "values": {"formation_energy_eV_per_atom": -0.206, "energy_above_hull_meV_per_atom": 218, "cohesive_energy_eV_per_atom": 4.43, "band_gap_eV": 1.26, "gap_is_direct": false, "least_direct_gap_eV": 1.49, "density_g_per_cm3": 2.22, "volume_Å3_per_atom": 13.51, "magnetic_order": "ferromagnetic", "kind_of_order_is_decided_in_this_method": false, "net_moment_μB_per_formula_unit": 1.0, "covalent_groups_of_non_metals_per_formula_unit": {"C5H5BrN": 2}, "dimensions_of_bonding": 0, "is_polar": false, "nearest_neighbours_Å": {"N–H": 1.03, "H–C": 1.08, "C–C": 1.38, "C–Br": 1.87, "H–Cl": 2.14, "Cu–Cl": 2.23}, "neighbours": {"N1 and N2": "1 H at 1.03 Å and 2 C at 1.34 Å (C–N–C 123 to 124°)", "H1": "1 N at 1.03 Å, facing 1 Cl at 2.36 Å (N–H···Cl 137°)", "H2": "1 N at 1.03 Å, facing 1 Cl at 2.14 Å (N–H···Cl 156°)", "H3, H4, H5, H6, H7, H8, H9 and H10": "1 C at 1.08 to 1.09 Å", "Cu": "4 Cl (1 at 2.23, 2 at 2.24 and 1 at 2.29 Å) [CuCl₄, with angles of 93 to 147°]", "C1, C4, C9 and C10": "1 H at 1.08 to 1.09 Å and 2 C at 1.38 to 1.39 Å (C–C–C 119°)", "C2, C3, C5 and C6": "1 H at 1.08 Å, 1 N at 1.34 Å and 1 C at 1.38 Å (N–C–C 118 to 119°)", "C7 and C8": "2 C at 1.38 to 1.39 Å (120° apart) and 1 Br at 1.87 to 1.88 Å", "Br1 and Br2": "1 C at 1.87 to 1.88 Å", "Cl1": "1 H at 2.14 Å (bonded to another atom) and 1 Cu at 2.29 Å", "Cl2, Cl3 and Cl4": "1 Cu at 2.23 to 2.24 Å"}, "lowest_mixture_of_other_formulas": [{"formula": "C", "share_of_atoms": 0.345}, {"formula": "NH4(HCl)3Cl", "space_group": "R3c", "share_of_atoms": 0.276, "formation_energy_eV_per_atom": -0.674, "structure_is_by_analogy": true}, {"formula": "NH4Cl", "space_group": "P-43m", "share_of_atoms": 0.276, "formation_energy_eV_per_atom": -0.706, "structure_is_from": "the Materials Project"}, {"formula": "CuBr2", "space_group": "C2/m", "share_of_atoms": 0.103, "formation_energy_eV_per_atom": -0.422, "structure_is_from": "the Materials Project"}], "energy_above_that_mixture_meV_per_atom": 218}, "structure": {"cell": {"a": 7.316, "b": 7.548, "c": 15.337, "alpha": 83.59, "beta": 80.28, "gamma": 70.03}, "sites": [["N", "2i", 0.0164, 0.2158, 0.024], ["N", "2i", 0.1433, 0.3892, 0.3512], ["H", "2i", 0.0876, 0.2661, 0.9681], ["H", "2i", 0.0868, 0.4085, 0.2921], ["H", "2i", 0.1027, 0.1295, 0.3786], ["H", "2i", 0.1305, 0.9148, 0.1972], ["H", "2i", 0.1912, 0.6454, 0.3245], ["H", "2i", 0.2402, 0.9759, 0.7694], ["H", "2i", 0.2558, 0.6159, 0.009], ["H", "2i", 0.285, 0.0494, 0.0599], ["H", "2i", 0.3136, 0.6248, 0.4699], ["H", "2i", 0.3337, 0.3378, 0.5717], ["Cu", "2i", 0.329, 0.3635, 0.7777], ["C", "2i", 0.0386, 0.0174, 0.154], ["C", "2i", 0.1276, 0.0898, 0.0788], ["C", "2i", 0.1517, 0.232, 0.4028], ["C", "2i", 0.1651, 0.9214, 0.8276], ["C", "2i", 0.1805, 0.7189, 0.9608], ["C", "2i", 0.1999, 0.5276, 0.3726], ["C", "2i", 0.2208, 0.2122, 0.4829], ["C", "2i", 0.2741, 0.787, 0.8855], ["C", "2i", 0.2681, 0.5127, 0.4526], ["C", "2i", 0.279, 0.3532, 0.5088], ["Br", "2i", 0.2358, 0.9929, 0.557], ["Br", "2i", 0.4515, 0.3106, 0.1388], ["Cl", "2i", -0.0004, 0.5547, 0.1699], ["Cl", "2i", 0.2928, 0.6098, 0.678], ["Cl", "2i", 0.4154, 0.2404, 0.9097], ["Cl", "2i", 0.4356, 0.8508, 0.3047]], "relaxed_in": "r²SCAN+rVV10", "before_relaxation": {"source": "a measured one from the Crystallography Open Database", "space_group": "P-1", "cell": {"a": 7.407, "b": 7.703, "c": 15.506, "alpha": 82.64, "beta": 79.84, "gamma": 68.89}, "sites": [["N", "2i", 0.0206, 0.2181, 0.0233], ["N", "2i", 0.1466, 0.3888, 0.3522], ["H", "2i", 0.0786, 0.2605, 0.9752], ["H", "2i", 0.1006, 0.4038, 0.3022], ["H", "2i", 0.1158, 0.1394, 0.386], ["H", "2i", 0.125, 0.9304, 0.192], ["H", "2i", 0.1981, 0.6268, 0.3321], ["H", "2i", 0.219, 0.9696, 0.7783], ["H", "2i", 0.2513, 0.6272, 0.001], ["H", "2i", 0.27, 0.0548, 0.0645], ["H", "2i", 0.3087, 0.6009, 0.4676], ["H", "2i", 0.3256, 0.3343, 0.5643], ["Cu", "2i", 0.3262, 0.3637, 0.7774], ["C", "2i", 0.0466, 0.0198, 0.1532], ["C", "2i", 0.1316, 0.0934, 0.0777], ["C", "2i", 0.1548, 0.2326, 0.4038], ["C", "2i", 0.1563, 0.9202, 0.8291], ["C", "2i", 0.1766, 0.7176, 0.9614], ["C", "2i", 0.2031, 0.5214, 0.3721], ["C", "2i", 0.2223, 0.2123, 0.4839], ["C", "2i", 0.2662, 0.7871, 0.8865], ["C", "2i", 0.2701, 0.5053, 0.452], ["C", "2i", 0.2803, 0.3481, 0.5093], ["Br", "2i", 0.2343, 0.9955, 0.5579], ["Br", "2i", 0.4592, 0.3092, 0.1379], ["Cl", "2i", 0.0019, 0.5599, 0.1715], ["Cl", "2i", 0.2839, 0.6083, 0.6775], ["Cl", "2i", 0.4127, 0.2458, 0.9094], ["Cl", "2i", 0.4345, 0.8467, 0.304]]}}, "measured": ["Measured at 150 K: a = 7.407 Å, b = 7.703 Å, c = 15.506 Å, α = 82.64°, β = 79.84° and γ = 68.89° (Journal of the American Chemical Society, 2006; COD 4110763). The relaxed volume is 3.4% smaller. In the measured cell, the relaxed fractional coordinates put every atom but H within 0.08 Å of its measured place, and every H within 0.21 Å. A measured place of H is often rough, above all where it was found with X-rays, which hardly see H and put it too near the atom that it is bonded to."], "notes_on_the_results": {"notes": ["DFT reaches this structure both by itself and after a learned potential has taken the relaxation's first steps. No distortion of lower symmetry was looked for, except any that an order of spins or orbitals brings, so the crystal may be unstable against one.", "The strongest bonds, judged by their lengths, form separate C₅H₅NBr and CuCl₄ groups, and the shortest contact between those is H–Cl at 2.14 Å. Between atoms other than H it is N–Cl at 3.12 Å.", "The formation energy is relative to N₂ molecules, H₂ molecules, fcc Cu, graphite, solid Br₂ and Cl₂ molecules.", "The magnetic order is undecided, since the lowest states are too close to rank with confidence. The spins lie 7.3 Å or more apart and hardly couple, so they would be paramagnetic at all but the lowest temperatures.", "The band gap runs from the top of the valence bands at the zone-boundary point k = (0.5, 0, 0.5) in the majority spin to the bottom of the conduction bands at the zone-boundary point k = (0.5, 0.5, 0.5) in the other. The least direct gap within one spin lies at the zone-boundary point k = (0.5, 0.5, 0.5). Here k is in the reciprocal axes of the conventional cell."]}, "run_times": {"relaxation_and_ground_state": ["The learned potential PET-MAD, first guess at the structure, which DFT may not use (58 atoms): 49 s on 4 vCPUs (AMD EPYC).", "r²SCAN+rVV10 single point, 25 runs: from 13 s (58 atoms, 12 k-points, light settings) to 61 s (116 atoms, 9 k-points, spin-polarised, light settings) on 16 vCPUs (Intel Xeon), summing to 13 min.", "r²SCAN+rVV10 relaxation, 4 runs (58 atoms, spin-polarised): from 84 s to 3.0 min (both of those: 60 k-points, 2 steps) on 16 vCPUs (Intel Xeon), summing to 7.6 min.", "r²SCAN+rVV10 single point with band energies, 2 runs (58 atoms, 60 k-points, spin-polarised): 1.9 min (bands at 37 k-points) and 3.2 min (bands at 63 k-points) on 16 vCPUs (Intel Xeon).", "Together these used 6.9 vCPU-hours."]}}